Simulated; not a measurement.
{"formula": "Ca4BiAsN", "space_group": "Cmcm", "property": "orbital make-up of the electronic states", "method": {"name": "r²SCAN+rVV10, with Löwdin's projections of the states", "program": "our DFT code", "known_error": "In our tests on 61 crystals, our DFT code and VASP agreed within 0.05 eV on a centre and 1 point on a share nine times in ten, but another choice of orbitals often changes a share by 10 to 60% of itself, and typically moves a centre by 0.1 eV, or by 0.3 for an early metal's d and 0.7 for a metal's p."}, "notes": ["Our DFT code projects the states on free atoms' orbitals, made orthogonal by Löwdin's method, and our own script averages over energy, so counts and shares are approximate.", "A shell's centre is the mean energy of the middle 80% of its filled states, over all its element's atoms, and its marks are the means around their 10% and 90% points. Its count includes its share of the bonds, so a formally empty shell has one too.", "What a shell has below the lowest energy that is counted, as in the 2s bands of N, O and F, is left out, so its count can be short.", "Energies are from the Fermi level, and states are counted down to −12 eV, or −17 for Bi 6s and As 4s. A shell may have gaps between its marks, so its centre is a mean and needn't be a level. Weight in a distant band can pull a mark far out, and the centre too.", "Densities of states are of both spins, and are converged to about 5%, except beside narrow peaks and in dips. Those at the Fermi level are averaged over about 0.1 eV, so beside a steep edge they take in its tail.", "The rest of the states lies in shells that aren't named, such as most elements' outer s, or in no orbital, as between the atoms. Most metals' empty p shells aren't projected on, so their neighbours' counts and shares take in part of that weight.", "The empty d shell of Ca is projected on for the shares, and not for the counts.", "The d shell of Ca is wide enough to take in part of the neighbours' states, so its weight at the Fermi level can be too high.", "These states are calculated without spin–orbit coupling, which would split Bi 6p."], "values": {"filled_shells": {"Bi 6s": {"electrons_per_atom": 1.8, "centre_eV": -9.79, "lower_mark_eV": -9.9, "upper_mark_eV": -9.4}, "Bi 6p": {"electrons_per_atom": 4.7, "centre_eV": -1.07, "lower_mark_eV": -2.3, "upper_mark_eV": -0.3}, "As 4s": {"electrons_per_atom": 1.8, "centre_eV": -9.15, "lower_mark_eV": -9.2, "upper_mark_eV": -8.9}, "As 4p": {"electrons_per_atom": 4.8, "centre_eV": -0.95, "lower_mark_eV": -2.2, "upper_mark_eV": -0.3}, "N 2p": {"electrons_per_atom": 4.8, "centre_eV": -1.22, "lower_mark_eV": -2.3, "upper_mark_eV": -0.5}}, "states_at_the_fermi_level_per_eV_per_atom": 0.43, "mean_states_per_eV_per_atom_in_ranges_from_the_fermi_level": {"−1.5 to 0 eV": 1.1, "−0.3 to 0 eV": 0.65, "0 to 0.3 eV": 0.31, "0 to 1.5 eV": 0.096}, "shares_at_the_fermi_level_percent": {"Bi 6p": 32, "As 4p": 26, "Ca 3d": 20, "N 2p": 19, "the rest": 3}, "states_at_the_fermi_level_per_eV_per_atom_of_its_element": {"Ca 3d": 0.15, "Bi 6s": 0.005, "Bi 6p": 0.96, "As 4s": 0.004, "As 4p": 0.79, "N 2p": 0.57}}, "structure": {"cell": {"a": 6.668, "b": 15.655, "c": 6.669}, "sites": [["Ca", "4c", 0, 0.0831, 0.25], ["Ca", "4c", 0, 0.4051, 0.25], ["Ca", "8d", 0.25, 0.25, 0], ["Bi", "4c", 0, 0.605, 0.25], ["As", "4c", 0, 0.8847, 0.25], ["N", "4c", 0, 0.2494, 0.25]], "relaxed_in": "r²SCAN+rVV10", "starting_structure": "a calculated one from the Alexandria database"}, "ground_state": {"method": "r²SCAN+rVV10", "program": "our DFT code", "energy_above_hull_meV_per_atom": 102, "magnetic_order": "none"}, "notes_on_the_results": {"notes": ["Within 1.5 eV of the Fermi level the density of states, per eV and atom and averaged over about 0.1 eV, is highest (2.25) at −0.75 eV. It stays above half of that from −0.97 to −0.33 eV. Within 1.5 eV of the Fermi level it is lowest (0.000) at +1.40 eV."]}, "run_times": {"this_property": ["Our DFT code, r²SCAN+rVV10 single point with density of states, 2 runs (14 atoms, 6×6×6 k-mesh, 1,210-point k-mesh for the density of states): 41 to 70 s each on 16 vCPUs.", "Of these, the runs added for the analysis of the shells (methods run: r²SCAN+rVV10) used 11 vCPU-minutes.", "Of these, the runs added for the analysis of the Fermi level (methods run: r²SCAN+rVV10) used 19 vCPU-minutes.", "A calculation may also rest on runs that weren't added for it."]}}